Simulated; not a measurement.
{"formula": "KCu4S3", "space_group": "P4/mmm", "property": "plasma frequency and Fermi velocity", "method": {"name": "r²SCAN", "program": "The DFT code and BoltzTraP2 26.3.1", "known_error": "In our tests on 28 metals, its plasma frequencies missed the measured ones by 13% in the median and were mostly too high, most of all in the magnets Fe and FeSn, at 1.7 and 2.6 times the measured."}, "notes": ["BoltzTraP2 interpolated the bands from 147 irreducible k-points. The sums over the Fermi surface are at 300 K, without spin–orbit coupling. The plasma frequency is Drude's, unscreened. All electrons are taken to have one mean free path λ, which isn't calculated. Correlations that make electrons heavier are left out."], "values": {"plasma_frequency_eV": 2.19, "rms_fermi_velocity_1e5_m_per_s": 2.77, "resistivity_times_mean_free_path_1e-16_ohm_m2": 29.5, "lowest_plasma_frequency_eV": 1.15, "highest_plasma_frequency_eV": 2.56, "resistivity_times_mean_free_path_along_best_axis_1e-16_ohm_m2": 21.7, "resistivity_times_mean_free_path_along_worst_axis_1e-16_ohm_m2": 105}, "structure": {"cell": {"a": 3.849, "c": 9.335}, "sites": [["K", "1a", 0, 0, 0], ["Cu", "4i", 0, 0.5, 0.3402], ["S", "1b", 0, 0, 0.5], ["S", "2h", 0.5, 0.5, 0.2062]], "relaxed_in": "r²SCAN", "starting_structure": "a calculated one from the Materials Project"}, "ground_state": {"method": "r²SCAN", "program": "dft", "energy_above_hull_meV_per_atom": 3, "magnetic_order": "none"}, "notes_on_the_results": {"notes": ["The plasma frequency is 2.56 eV in the ab plane and 1.15 along c, with a root mean square of 2.19. On their own k-mesh, these sums have 0.41 states per eV and atom at the Fermi level.", "The resistivity times λ is 21.7 × 10⁻¹⁶ Ω m² in the ab plane and 105 along c, with a harmonic mean of 29.5."]}, "run_times": {"this_property": ["r²SCAN single point with band energies, 2 runs (8 atoms, 294 k-points): 16 s (bands at 72 k-points) and 16 s (bands at 147 k-points) on 4 vCPUs (AMD EPYC).", "r²SCAN single point with band energies (8 atoms, 294 k-points, bands at 320 k-points): 12 s on 16 vCPUs (AMD EPYC).", "BoltzTraP2, band interpolation and Boltzmann transport, 2 runs (8 atoms, 5 bands): 2 s (72 irreducible k-points) and 2 s (147 irreducible k-points) on 4 vCPUs (AMD EPYC).", "Together these used 5.6 vCPU-minutes."]}}